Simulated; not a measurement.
{"title": "Re dissolved in Ti₅Si₃", "series": ["Guests in Ti₅Si₃, between the sites", "Guests in Ti₅Si₃, on the Si site", "Guests in Ti₅Si₃, on the Ti site", "Re in silicides, between the sites", "Re in silicides, on a metal's site", "Re in silicides, on a non-metal's site"], "method": "Plane-wave PAW DFT in our DFT code, in a neutral periodic cell of the ideal crystal, of fixed size, at 0 K, with no zero-point energy or spin–orbit coupling. The learned potential PET-OMat-S 1.0 proposed starting structures, and gives none of the values. r²SCAN relaxed them with quicker settings: a 2×2×2 k-mesh, a smearing of 0.2 eV, coarser grids, larger cores for a host's late metals, and plane waves that fade out around 390 eV. r²SCAN's energies are single points at those structures, on a 5×5×5 mesh (interpolated from a coarser one) with that cutoff at 450 eV and a search for lower electronic and magnetic states, and are extrapolated from a smearing of 0.1 eV to none. PBEsol, RPBE and optB86b-vdW gave single points on the coarse mesh, with spin only where r²SCAN has moments and with those structures stretched to each one's own lattice, and take r²SCAN's correction for the mesh. As a second code, VASP repeated r²SCAN's single points on the coarse mesh, at 600 eV and with its own PAW datasets, and takes the same correction. It's left out where its run seems to have lost the guest's moment, or didn't converge.", "definitions": "A solution energy is that of putting one guest atom in the crystal, and is positive where that costs energy. The guest comes from hexagonal close-packed Re. A removed host atom goes to a reservoir at either of two limits. Each is where the host meets that pure element (hexagonal close-packed Ti; diamond-cubic Si) or, if that comes first, where the other element's vacancies cost nothing. Each method has its own limits, which are named as in r²SCAN. These are outer bounds, which ignore antisites, the host's other compounds and any that the guest would form. A relaxation volume is by how much the defect would swell the crystal at a fixed shape (which the bulk modulus also assumes), from the cell's pressure. The strain energy is roughly what that swelling would take off the solution energy, and hasn't been taken off. A route's highest saddle includes the making of any vacancy, and so is its activation energy in equilibrium, along its easiest direction. Routes and sites that aren't listed aren't compared, and may be lower.", "known_errors": "These solution energies haven't been checked against measurements. Interstitials' barriers in compounds haven't been checked against measurements. In compounds, activation energies were on average 51% off the measured ones, and 9 of 10 were too high. That misses our mark for the values. In tests, a final mesh 1.6 times as dense moved 9 solution energies by 0.03 eV on average (0.9% of their size, and 0.06 eV at most). Cells of twice the size moved 15 solution energies by 0.05 eV on average (1.4% of their size, and 0.19 eV at most). VASP in our DFT code's place moved 9 solution energies by 0.01 eV on average (0.3% of their size, and 0.03 eV at most).", "doubts": ["Some of these results are doubtful; see the notes after them."], "host": {"name": "Ti₅Si₃", "structure": "Mn₅Si₃ type", "space_group": "P6_3/mcm (193)", "r²SCAN lattice constants, Å": [7.444, 7.444, 5.113], "r²SCAN bulk modulus, GPa": 148, "supercell": "144 sites, at least 12.89 Å from their images", "formation energy, eV per atom": {"r²SCAN": -0.81, "PBEsol": -0.84, "RPBE": -0.75, "optB86b-vdW": -0.78, "r²SCAN in VASP": -0.81}, "r²SCAN chemical potentials, in eV from the pure elements'": {"Ti-rich": {"Ti": 0.0, "Si": -2.17}, "Si-rich": {"Ti": -1.3, "Si": 0.0}}}, "sites": {"on the Ti site": {"solution energy, eV": {"against pure Ti": {"r²SCAN": 0.08, "PBEsol": 0.15, "RPBE": 0.18, "optB86b-vdW": 0.22}, "Ti-rich": {"r²SCAN": 0.08, "PBEsol": 0.15, "RPBE": 0.18, "optB86b-vdW": 0.22}, "Si-rich": {"r²SCAN": -1.22, "PBEsol": -1.19, "RPBE": -1.02, "optB86b-vdW": -1.02}}, "agreement": "r²SCAN, PBEsol, RPBE and optB86b-vdW put its value against pure Ti from 0.08 to 0.22 eV, a spread of 175% of r²SCAN's value.", "in r²SCAN": {"guest's nearest atoms' distances, Å": {"Ti": [2.55, 2.55, 3.12, 3.12, 3.12, 3.12, 3.12, 3.12], "Si": [2.58, 2.58, 2.58, 2.58, 2.58, 2.58]}, "guest's moment, μB": 0.0, "relaxation volume, Å³": -4.4, "those distances in the perfect crystal, Å": {"Ti": [2.56, 2.56, 3.12, 3.12, 3.12, 3.12, 3.12, 3.12], "Si": [2.63, 2.63, 2.63, 2.63, 2.63, 2.63]}, "guest's distance from the site, Å": 0.0, "largest move of a host atom, Å": 0.07, "strain energy of the fixed cell, eV": 0.0, "atoms around the guest (x y z from it, Å)": "Ti 0.00 0.00 -2.55; Ti 0.00 0.00 2.55; Si 0.79 2.14 1.21; Si -0.79 2.14 -1.21; Si 2.25 -0.39 -1.21; Si 1.46 -1.75 1.21; Si -1.46 -1.75 -1.21; Si -2.25 -0.39 1.21; Ti 1.87 2.15 -1.29; Ti 0.92 -2.69 -1.29; Ti -1.87 2.14 1.29; Ti 2.79 0.54 1.29; Ti -2.79 0.54 -1.29; Ti -0.92 -2.69 1.29", "each Wyckoff site's energy over the lowest, with the quicker settings, eV": [["4d", 0.0], ["6g", 0.86]]}}, "on the Si site": {"solution energy, eV": {"against pure Si": {"r²SCAN": 2.48, "PBEsol": 2.63, "RPBE": 2.35, "optB86b-vdW": 2.39, "r²SCAN in VASP": 2.47}, "Ti-rich": {"r²SCAN": 0.31, "PBEsol": 0.4, "RPBE": 0.35, "optB86b-vdW": 0.33}, "Si-rich": {"r²SCAN": 2.48, "PBEsol": 2.63, "RPBE": 2.35, "optB86b-vdW": 2.39}}, "agreement": "r²SCAN, PBEsol, RPBE and optB86b-vdW put its value against pure Si from 2.35 to 2.63 eV, a spread of 11% of r²SCAN's value.", "in r²SCAN": {"guest's nearest atoms' distances, Å": {"Ti": [2.59, 2.59, 2.59, 2.59, 2.62, 2.69, 2.69, 2.87, 2.87], "Si": [2.78, 2.78]}, "guest's moment, μB": 0.0, "relaxation volume, Å³": 4.0, "those distances in the perfect crystal, Å": {"Ti": [2.56, 2.56, 2.63, 2.63, 2.63, 2.63, 2.66, 2.77, 2.77], "Si": [3.02, 3.02]}, "guest's distance from the site, Å": 0.2, "largest move of a host atom, Å": 0.16, "strain energy of the fixed cell, eV": 0.0, "atoms around the guest (x y z from it, Å)": "Ti 1.58 1.60 -1.28; Ti -2.18 -0.56 1.28; Ti 1.58 1.60 1.28; Ti -2.18 -0.56 -1.28; Ti -1.31 2.27 0.00; Ti -0.26 -2.67 0.00; Ti 2.45 -1.11 0.00; Si -0.70 1.21 2.40; Si -0.70 1.21 -2.40; Ti 0.63 -1.08 -2.58; Ti 0.63 -1.08 2.58"}}, "added, as an interstitial": {"solution energy, eV": {"r²SCAN": 2.54, "PBEsol": 2.43, "RPBE": 2.43, "optB86b-vdW": 2.28}, "agreement": "r²SCAN, PBEsol, RPBE and optB86b-vdW put it from 2.28 to 2.54 eV, a spread of 10% of r²SCAN's value.", "in r²SCAN": {"form": "The guest lies off the sites, 2.03 Å from the nearest.", "guest's nearest atoms' distances, Å": {"Ti": [2.42, 2.44, 2.44, 2.46, 2.46, 2.47], "Si": [2.97, 3.04, 3.04]}, "guest's moment, μB": 0.0, "relaxation volume, Å³": 16.8, "atoms around the guest (x y z from it, Å)": "Ti -1.85 0.00 -1.56; Ti -0.72 1.73 1.56; Ti -0.72 -1.74 1.56; Ti 1.26 1.70 -1.26; Ti 1.26 -1.70 -1.26; Ti 2.11 0.00 1.30; Si -2.64 0.00 1.37; Si -1.21 2.50 -1.24; Si -1.21 -2.50 -1.24; Si 1.73 2.57 1.37; Si 1.73 -2.58 1.37; Si 3.23 0.00 -1.25", "strain energy of the fixed cell, eV": 0.06}}}, "compared": {"Ti-rich": {"lowest of these sites": {"r²SCAN": "Ti site", "PBEsol": "Ti site", "RPBE": "Ti site", "optB86b-vdW": "Ti site"}, "each route's highest saddle over the guest on its lowest site, eV": {"as an interstitial": {"r²SCAN": 2.78, "PBEsol": 2.56, "RPBE": 2.59, "optB86b-vdW": 2.37}, "by Ti vacancies": {"r²SCAN": 6.36, "PBEsol": 6.27, "RPBE": 5.78, "optB86b-vdW": 5.98}}, "lowest of these routes": {"r²SCAN": "as an interstitial", "PBEsol": "as an interstitial", "RPBE": "as an interstitial", "optB86b-vdW": "as an interstitial"}}, "Si-rich": {"lowest of these sites": {"r²SCAN": "Ti site", "PBEsol": "Ti site", "RPBE": "Ti site", "optB86b-vdW": "Ti site"}, "each route's highest saddle over the guest on its lowest site, eV": {"as an interstitial": {"r²SCAN": 4.08, "PBEsol": 3.9, "RPBE": 3.8, "optB86b-vdW": 3.61}, "by Ti vacancies": {"r²SCAN": 5.06, "PBEsol": 4.93, "RPBE": 4.58, "optB86b-vdW": 4.73}}, "lowest of these routes": {"r²SCAN": "as an interstitial", "PBEsol": "as an interstitial", "RPBE": "as an interstitial", "optB86b-vdW": "as an interstitial"}}}, "notes_on_the_results": {"doubts": ["With the quicker settings r²SCAN also found a structure 0.32 eV under the lowest interstitial, in which the defect has come apart or disordered the host. It isn't counted.", "The route as an interstitial has doubts, which its own record lists."]}, "run_times": ["r²SCAN relaxation of the perfect supercell, in our DFT code (144 atoms): 132 s on 16 vCPUs (AMD EPYC).", "r²SCAN single points at the full cutoff, on the fine mesh with a search for lower electronic states, and on the coarse mesh, in our DFT code (144 atoms): 1,451 s on 32 vCPUs (AMD EPYC).", "single points in PBEsol, RPBE, optB86b-vdW, in our DFT code (144 atoms): 262 s on 8 vCPUs (AMD EPYC).", "relaxations of a reference crystal or molecule in each functional, in our DFT code, 8 runs (2 to 16 atoms): 6 to 35 s each on 8 vCPUs (AMD EPYC).", "a search for single sites' forms with the learned potential PET-OMat-S 1.0, which only proposes structures, 2 runs (144 atoms): 71 to 142 s each on 4 vCPUs (AMD EPYC, Intel Xeon).", "r²SCAN relaxations of one site, in our DFT code, 2 runs (144 atoms): 321 to 534 s each on 8 vCPUs (AMD EPYC).", "r²SCAN single points at the full cutoff, on the fine mesh with a search for lower electronic states, and on the coarse mesh, in our DFT code, 5 runs (144 to 145 atoms): 92 to 249 s each on one H100.", "single points in PBEsol, RPBE, optB86b-vdW, in our DFT code, 3 runs (144 to 145 atoms): 14 to 51 s each on one H100.", "a search for forms and paths with the learned potential PET-OMat-S 1.0, which only proposes structures (145 atoms): 1,245 s on 8 vCPUs (AMD EPYC).", "a stretch of the search for the lowest path, which is many r²SCAN relaxations and elastic bands, in our DFT code (145 atoms): 245 s on one H100."]}